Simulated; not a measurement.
{"formula": "BaLa4Mn5O15", "space_group": "C2/m", "property": "Bader charges", "method": {"name": "r²SCAN+U (U = 1.7 eV on Mn), with Bader's analysis of the density", "program": "our DFT code", "known_error": "In our tests on over 100 crystals, our DFT code's and VASP's mean charges of an element differed by 0.01 e in the median, and by about 0.3 e at most, in perchlorates, where our DFT code's match a calculation with all the electrons."}, "notes": ["A Bader charge is not an oxidation state: in a salt it's usually smaller, and in an alloy it also counts how the atoms share the space.", "Our own script averages the atoms' charges, and gives any maximum of the density on a bond between two like atoms of a non-metal or metalloid to those atoms.", "Electrons between the atoms, as in an electride, count as an atom's unless the density has a maximum there.", "The remaining notes are on the crystal's structure and ground state.", "r²SCAN+U can choose the wrong magnetic order, or give one to a crystal that really has none."], "caution": "The crystal's structure or ground state is in some doubt; see the notes after the results.", "values": {"mean_charges_e": {"Ba": 1.57, "La": 2.17, "Mn": 1.84, "O": -1.3}, "mean_basin_volumes_Å3": {"Ba": 20.3, "La": 17.6, "Mn": 7.0, "O": 11.5}}, "structure": {"cell": {"a": 16.58, "b": 5.531, "c": 6.773, "beta": 105.8}, "sites": [["Ba", "2a", 0, 0, 0], ["La", "4i", 0.2008, 0, 0.7973], ["La", "4i", 0.4013, 0, 0.5934], ["Mn", "2c", 0, 0, 0.5], ["Mn", "4i", 0.2013, 0, 0.2997], ["Mn", "4i", 0.3997, 0, 0.1007], ["O", "2b", 0, 0.5, 0], ["O", "4f", 0.25, 0.25, 0.5], ["O", "4i", 0.1038, 0, 0.4088], ["O", "4i", 0.3043, 0, 0.2181], ["O", "8j", 0.0504, 0.2568, 0.6899], ["O", "8j", 0.1587, 0.2546, 0.0976]], "relaxed_in": "r²SCAN+U (U = 1.7 eV on Mn)", "starting_structure": "a calculated one from the Alexandria database"}, "ground_state": {"method": "r²SCAN+U", "program": "our DFT code", "energy_above_hull_meV_per_atom": 11, "magnetic_order": "ferromagnetic", "kind_of_order_is_decided_in_this_method": false}, "notes_on_the_results": {"notes": ["The remaining notes are on the crystal's structure and ground state.", "The crystal comes out as a metal with its U, which suits insulators: a U favours moments, and an order of charges or orbitals that would open a gap can be missed."]}, "run_times": {"this_property": ["Our DFT code, r²SCAN+U single point with Bader charges (25 atoms, 324 k-points, spin-polarised): 1.7 min on 16 vCPUs (AMD EPYC)."]}}